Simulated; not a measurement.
{"formula": "La2RhPt3Sn4", "space_group": "P-4m2", "property": "electric field gradients and quadrupole couplings", "method": {"name": "r²SCAN", "program": "our DFT code", "known_error": "In our tests on 74 crystals, 83 quadrupole couplings of various elements lay typically 10% from the measured ones, and within 25% four times in five, though small ones can be far off."}, "notes": ["The gradients are for atoms at rest. Vzz is the tensor's principal value of largest size. A coupling is the size of eQVzz/h, for the isotope's tabulated quadrupole moment Q (Stone, IAEA, INDC(NDS)-0833, 2021). A site's number counts its element's sites in the structure's order. The gradients are calculated with harder PAW data than usual, which can change the gradients at elements other than Pt by about a tenth.", "Spin–orbit coupling is left out, which can move the gradients at and beside Pt and Sn. In our tests it moved some heavy elements' by next to nothing, and Bi's in Bi₂Se₃ by over half."], "caution": "Some of these results are doubtful; see the notes after them.", "structure": {"cell": {"a": 4.584, "c": 10.709}, "sites": [["La", "2g", 0, 0.5, 0.2454], ["Rh", "1a", 0, 0, 0], ["Pt", "1b", 0.5, 0.5, 0], ["Pt", "2g", 0, 0.5, 0.6304], ["Sn", "1c", 0.5, 0.5, 0.5], ["Sn", "1d", 0, 0, 0.5], ["Sn", "2g", 0, 0.5, 0.8755]], "relaxed_in": "r²SCAN", "starting_structure": "a calculated one from the Alexandria database"}, "values": {"sites": {"La": {"Vzz_1e21_V_per_m2": 3.84, "asymmetry": 0.06, "isotope": "139La", "quadrupole_coupling_size_MHz": 19.1, "highest_NQR_line_MHz": 4.09}, "Rh": {"Vzz_1e21_V_per_m2": 0.3, "asymmetry": 0.0}, "Sn1": {"Vzz_1e21_V_per_m2": -11.4, "asymmetry": 0.0}, "Sn2": {"Vzz_1e21_V_per_m2": -11.2, "asymmetry": 0.0}, "Sn3": {"Vzz_1e21_V_per_m2": 2.06, "asymmetry": 0.72}}}, "ground_state": {"method": "r²SCAN", "program": "our DFT code", "energy_above_hull_meV_per_atom": 16, "magnetic_order": "none"}, "notes_on_the_results": {"notes": ["At Pt1, a coarser mesh of k-points changes the gradient by 24%.", "At Pt2, a coarser mesh of k-points changes the gradient by 6%.", "By Löwdin's projections, Pt1's d orbitals hold 9.07 electrons, and dxy + dx²−y² − (dxz + dyz)/2 − dz² is −0.03, with z along the axis of Vzz; Pt2's d orbitals hold 9.06 electrons, and dxy + dx²−y² − (dxz + dyz)/2 − dz² is −0.05, with z along the axis of Vzz. These counts move charge from anions to cations, so they compare only between sites with like neighbours, and to about 0.03 electron. A positive imbalance makes Vzz more positive, but uneven p orbitals, which aren't counted, often outweigh it.", "The gradient at Pt1 and Pt2 is what is left of large parts that cancel. In our repeats of gradients over 0.3 × 10²¹ V/m² that passed our other checks, our DFT code's and VASP's sizes differed by over a quarter at 3 of 36 sites of Pd and 12 of 55 of Pt.", "At La, Rh, Sn1, Sn2 and Sn3, a coarser mesh of k-points may change the gradient by up to a quarter, or by 0.04 × 10²¹ V/m² where it is small."]}, "run_times": {"this_property": ["Our DFT code, r²SCAN single point with electric field gradients (10 atoms, 1,690 k-points, 800 eV cutoff): 1.9 min on 16 vCPUs (AMD EPYC).", "Our DFT code, r²SCAN single point with electric field gradients (10 atoms, 784 k-points, 800 eV cutoff): 3.7 min on 4 vCPUs (AMD EPYC).", "Our DFT code, r²SCAN single point (10 atoms, 384 k-points): 50 s on 4 vCPUs (AMD EPYC).", "Together these used 49 vCPU-minutes."]}}